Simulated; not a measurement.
{"formula": "MgZnO2", "space_group": "Pmc2_1", "property": "Seebeck coefficient against doping and temperature", "of": {"carriers": "holes"}, "method": {"name": "Boltzmann equation at a constant relaxation time, on HSE06's bands with spin–orbit coupling, as our own script fitted them to its levels and r²SCAN's", "program": "The DFT code and BoltzTraP2 26.3.1"}, "notes": ["BoltzTraP2 interpolated the bands from 181 k-points that symmetry leaves distinct, and misses further points near the edges by about 1 meV.", "Each mass is that of one parabolic band with as many holes and the same conductivity or Seebeck coefficient.", "The values without an axis are for grains of all orientations side by side.", "While one sign of carrier conducts, the coefficient depends on how the relaxation time changes with energy, and not on its length. The second set of values has scattering in proportion to the density of states, which in doped crystals missed measurements by more, nearly always falling short, and sometimes had the wrong sign.", "Doping only moves the Fermi level in the static crystal's bands, which is crude at 10²¹ per cm³. Phonon drag and polarons are left out, and whether the crystal can be so doped or so heated isn't calculated.", "The remaining notes are on the crystal's structure and ground state.", "The gap in r²SCAN is typically 20 to 30% too narrow, by our tests."], "caution": "Some of these results are doubtful; see the notes after them.", "values": {"net_doping_per_cm3": [1e+18, 1e+19, 1e+20, 1e+21], "seebeck_coefficient_microvolt_per_K": {"300 K": [718, 520, 323, 141], "600 K": [806, 608, 410, 218], "900 K": [858, 660, 462, 267]}, "seebeck_coefficient_with_scattering_by_density_of_states_microvolt_per_K": {"300 K": [667, 469, 274, 102], "600 K": [756, 558, 361, 172], "900 K": [808, 610, 412, 219]}, "seebeck_coefficient_by_axis_microvolt_per_K": {"a": {"300 K": [712, 513, 316, 133], "600 K": [797, 599, 401, 210], "900 K": [853, 654, 456, 263]}, "b": {"300 K": [757, 559, 361, 171], "600 K": [834, 636, 438, 242], "900 K": [877, 679, 481, 284]}, "c": {"300 K": [721, 523, 326, 147], "600 K": [812, 614, 416, 224], "900 K": [859, 661, 462, 267]}}, "conductivity_over_relaxation_time_1e18_per_ohm_m_s": {"300 K": [0.0097, 0.097, 0.96, 9.0], "600 K": [0.0084, 0.084, 0.83, 8.0], "900 K": [0.0075, 0.075, 0.74, 7.2]}, "conductivity_over_relaxation_time_by_axis_1e18_per_ohm_m_s": {"a": {"300 K": [0.018, 0.18, 1.8, 16], "600 K": [0.015, 0.15, 1.5, 14], "900 K": [0.013, 0.13, 1.3, 12]}, "b": {"300 K": [0.0026, 0.026, 0.26, 2.9], "600 K": [0.0029, 0.029, 0.29, 3.0], "900 K": [0.0029, 0.029, 0.29, 2.9]}, "c": {"300 K": [0.0084, 0.084, 0.83, 7.9], "600 K": [0.0076, 0.076, 0.75, 7.3], "900 K": [0.0069, 0.069, 0.68, 6.7]}}, "fermi_level_below_the_valence_band_top_eV": {"300 K": [-0.15, -0.09, -0.03, 0.05], "600 K": [-0.36, -0.24, -0.12, 0.01], "900 K": [-0.59, -0.42, -0.24, -0.05]}, "conductivity_mass_in_electron_masses": {"300 K": [2.9, 2.9, 2.9, 3.1], "600 K": [3.4, 3.4, 3.4, 3.5], "900 K": [3.8, 3.8, 3.8, 3.9]}, "seebeck_mass_in_electron_masses": {"300 K": [5.7, 5.7, 5.7, 5.6], "600 K": [5.6, 5.6, 5.6, 5.6], "900 K": [5.6, 5.6, 5.6, 5.6]}, "highest_power_factor_over_relaxation_time_1e10_W_per_m_K2_s": {"300 K": 18, "600 K": 38, "900 K": 52}, "doping_at_that_power_factor_per_cm3": {"300 K": 9e+20, "600 K": 1e+21, "900 K": 1e+21}, "seebeck_coefficient_at_that_power_factor_microvolt_per_K": {"300 K": 149, "600 K": 218, "900 K": 267}, "gap_of_these_bands_eV": 3.86}, "structure": {"cell": {"a": 3.265, "b": 5.614, "c": 5.153}, "sites": [["Mg", "2a", 0, 0.1706, 0], ["Zn", "2b", 0.5, 0.3329, 0.5002], ["O", "2a", 0, 0.1638, 0.6163], ["O", "2b", 0.5, 0.3324, 0.1146]], "relaxed_in": "r²SCAN", "starting_structure": "an ordered model of a disordered alloy, made by putting other elements into a structure from the Materials Project or the Crystallography Open Database and relaxing it with the learned potential PET-OMat"}, "ground_state": {"method": "r²SCAN", "program": "dft", "energy_above_hull_meV_per_atom": 51, "magnetic_order": "none"}, "notes_on_the_results": {"notes": ["The bands are r²SCAN's, corrected by a fit to HSE06's own levels at 64 k-points. Near the edges the fit misses a point that is left out of it by about 4 meV, on average.", "The bands have a gap of 3.86 eV, against a gap of 2.66 eV in r²SCAN with spin–orbit coupling.", "Within 0.3 eV of their top, the valence bands have maxima at Γ (one valley, shared by 2 bands), at Γ (one valley, 0.06 eV lower), at the zone-boundary point k = (0, 0, 0.5) (one valley, with one spin, 0.21 eV lower), at a point near k = (0, 0.03, 0.42) (2 valleys, with one spin, 0.26 eV lower) and further off at other points. Here k is in the reciprocal axes of the conventional cell. Valleys with a barrier of under 15 meV between them count as one. Where the coupling parts the spins, a valley that is named for a point may lie beside it.", "The highest power factor is sought among the dopings of 10¹⁷ to 10²¹ per cm³ that give the coefficient the carriers' own sign, and leave the Fermi level within 0.5 eV of the gap. At 600 and 900 K it is still rising at one of those limits."], "on_the_method": {"known_error": "In our only tests with gaps over 1 eV in r²SCAN, on three oxides and TiCoSb, whose gaps reach 2.2 eV, it fell short of all 14 measured coefficients, typically by a third."}}, "run_times": {"this_property": ["r²SCAN+SOC single point with band energies, 3 runs (8 atoms, 90 k-points): from 7 s (bands at 38 k-points) to 12 s (bands at 90 k-points) on 16 vCPUs (AMD EPYC), summing to 30 s.", "r²SCAN+SOC single point with band energies (8 atoms, 90 k-points, bands at 16 k-points): 14 s on 4 vCPUs (AMD EPYC).", "Gaussian-process model of a hybrid's correction to the bands, 3 runs: 1 to 3 s each on 4 vCPUs (AMD EPYC), summing to 7 s.", "HSE06+SOC single point with band energies, 2 runs (8 atoms, 54 k-points, light settings): 55 s (bands at 20 k-points) and 59 s (bands at 28 k-points) on 16 vCPUs (AMD EPYC).", "BoltzTraP2, band interpolation and Boltzmann transport (8 atoms, 16 bands, 181 irreducible k-points): 13 s on 4 vCPUs (AMD EPYC).", "BoltzTraP2, band interpolation and search for valleys (8 atoms, 16 bands, 181 irreducible k-points): 5 s on 4 vCPUs (AMD EPYC).", "Together these used 41 vCPU-minutes."]}}